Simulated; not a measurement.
{"formula": "NbWFe4", "space_group": "F-43m", "property": "relaxed structure and formation energy", "method": {"name": "r²SCAN", "program": "dft", "known_error": "On magnetic metals in our tests, it missed measured formation enthalpies by 0.08 eV per atom and volumes by 2% on average. Its competing phases and elements may have used any of our builds. Put on one zero, their energies agreed within 0.13 meV per atom in nine of ten, but about one magnetic run in fifty ended in another state."}, "notes": ["A learned potential took the relaxation's first steps, and DFT finished it. No distortion of lower symmetry was looked for, except any that an order of spins or orbitals brings, so the crystal may be unstable against one.", "The values with spin–orbit coupling rest on a further run, with no atom moved and the spins started along c. All the others leave it out.", "The hull is built from a list of measured and predicted phases of these elements, in the same method. Most of those were relaxed by a learned potential and then loosely by DFT, which in a few left the potential's cell as it was.", "In our tests the cohesive energies of 22 transition metals missed by 0.4 eV per atom on average, and a compound carries its elements' errors in proportion.", "The states at the Fermi level are averaged over about 0.1 eV.", "The formation energy is relative to bcc Nb, bcc W and ferromagnetic bcc Fe.", "r²SCAN puts the magnetic metals Cr, Fe and Co too low in energy beside many of their compounds, so one that has been made can seem unstable, most of all where that element is among its competing phases. In our tests, the formation energies of CoSb, Co₂P, Zr₂Co, HfCo₂, FeGe, FeSi and Cr₃Si lay about 0.1 to 0.2 eV per atom above measured ones, but those of Pt's alloys with Cr or Fe (CrPt₃, FePt, FePt₃ and Fe₃Pt) lay about as far below.", "r²SCAN can give a metal moments that are too large, or that the real one lacks, and can choose the wrong order."], "caution": "Some of these results are doubtful; see the notes after them.", "values": {"formation_energy_eV_per_atom": 0.054, "energy_above_hull_meV_per_atom": 81, "cohesive_energy_eV_per_atom": 5.46, "band_gap_eV": 0.0, "states_at_fermi_level_per_eV_per_atom": 0.59, "unenhanced_sommerfeld_coefficient_mJ_per_K2_per_mol_of_atoms": 1.39, "density_g_per_cm3": 10.45, "volume_Å3_per_atom": 13.24, "magnetic_order": "ferromagnetic", "kind_of_order_is_decided_in_this_method": true, "net_moment_μB_per_formula_unit": 9.73, "formation_energy_with_spin_orbit_eV_per_atom": 0.058, "band_gap_with_spin_orbit_eV": 0.0, "states_at_fermi_level_with_spin_orbit_per_eV_per_atom": 0.65, "dimensions_of_bonding": 3, "is_polar": false, "nearest_neighbours_Å": {"Fe–Fe": 2.41, "Nb–Fe": 2.83, "W–Fe": 2.83}, "neighbours": {"Nb": "12 Fe at 2.83 Å and 4 W at 2.95 Å", "W": "12 Fe at 2.83 Å and 4 Nb at 2.95 Å", "Fe": "6 Fe (3 at 2.41 and 3 at 2.42 Å), 3 W at 2.83 Å and 3 Nb at 2.83 Å [icosahedron]"}, "lowest_mixture_of_other_formulas": [{"formula": "NbFe5", "space_group": "F-43m", "share_of_atoms": 0.667, "formation_energy_eV_per_atom": -0.019, "structure_is_from": "Alexandria"}, {"formula": "NbW3", "space_group": "Fm-3m", "share_of_atoms": 0.222, "formation_energy_eV_per_atom": -0.062, "structure_is_by_analogy": true}, {"formula": "Fe", "share_of_atoms": 0.111}], "energy_above_that_mixture_meV_per_atom": 81}, "structure": {"cell": {"a": 6.824}, "sites": [["Nb", "4a", 0, 0, 0], ["W", "4c", 0.25, 0.25, 0.25], ["Fe", "16e", 0.6247, 0.6247, 0.6247]], "relaxed_in": "r²SCAN", "before_relaxation": {"source": "a calculated one from the Alexandria database", "space_group": "F-43m", "cell": {"a": 6.746}, "sites": [["Nb", "4a", 0, 0, 0], ["W", "4c", 0.25, 0.25, 0.25], ["Fe", "16e", 0.6248, 0.6248, 0.6248]]}}, "notes_on_the_results": {"notes": ["Another structure of this formula, one built by analogy with a form of TaWFe₄, in space group P-3m1, lies 3 meV per atom above the crystal, which counts as a tie, and has nearly the same volume."]}, "run_times": {"relaxation_and_ground_state": ["The learned potential PET-OMat, first guess at the structure, which DFT may not use (6 atoms): 9 s on 4 vCPUs (Intel Xeon).", "r²SCAN single point, 10 runs: from 6 s (6 atoms, 8×8×8 k-mesh, light settings) to 31 s (12 atoms, 256 k-points, spin-polarised, light settings) on 4 vCPUs, summing to 3.4 min.", "r²SCAN single point (12 atoms, 500 k-points, spin-polarised): 20 s on 16 vCPUs (AMD EPYC).", "r²SCAN relaxation (6 atoms, 8×8×8 k-mesh, spin-polarised, 5 steps): 13 s on 4 vCPUs (AMD EPYC).", "r²SCAN relaxation (12 atoms, 256 k-points, spin-polarised, 6 steps): 15 s on 16 vCPUs (AMD EPYC).", "r²SCAN single point with band energies (6 atoms, 10×10×10 k-mesh, bands at 108 k-points, spin-polarised): 21 s on 4 vCPUs (AMD EPYC).", "r²SCAN single point with density of states (6 atoms, 6×6×6 k-mesh, 12×12×12 k-mesh for the density of states, spin-polarised): 15 s on 4 vCPUs (AMD EPYC).", "r²SCAN+SOC single point with density of states (6 atoms, 6×6×6 k-mesh, 12×12×12 k-mesh for the density of states): 21 s on 16 vCPUs (AMD EPYC).", "Together these used 32 vCPU-minutes."]}}